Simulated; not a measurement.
{"formula": "Ca5InAl5", "space_group": "P-6m2", "property": "relaxed structure and formation energy", "method": {"name": "r²SCAN", "program": "dft", "known_error": "On alloys and other crystals with few anions or none in our tests, it missed measured formation enthalpies by 0.05 eV per atom and volumes by 1.5% on average. Its competing phases and elements may have used any of our builds. Put on one zero, their energies agreed within 0.13 meV per atom in nine of ten, but about one magnetic run in fifty ended in another state."}, "notes": ["A learned potential took the relaxation's first steps, and DFT finished it. No distortion of lower symmetry was looked for, except any that an order of spins or orbitals brings, so the crystal may be unstable against one.", "The hull is built from a list of measured and predicted phases of these elements, in the same method. Most of those were relaxed by a learned potential and then loosely by DFT, which in a few left the potential's cell as it was.", "The states at the Fermi level are averaged over about 0.1 eV.", "A label such as Ca1 counts that element's sites, in the structure's order.", "The formation energy is relative to fcc Ca, tetragonal In and fcc Al.", "Our list of phases has no other structure of this formula, so none was compared."], "structure": {"cell": {"a": 5.588, "c": 10.358}, "sites": [["Ca", "1a", 0, 0, 0], ["Ca", "2h", "1/3", "2/3", 0.3272], ["Ca", "2i", "2/3", "1/3", 0.1881], ["In", "1c", "1/3", "2/3", 0], ["Al", "2g", 0, 0, 0.2944], ["Al", "3k", 0.8294, 0.1706, 0.5]], "relaxed_in": "r²SCAN", "before_relaxation": {"source": "a calculated one, made by putting other elements into a structure from the Materials Project or the Crystallography Open Database and relaxing it with the learned potential PET-OMat", "space_group": "P-6m2", "cell": {"a": 5.621, "c": 10.368}, "sites": [["Ca", "1a", 0, 0, 0], ["Ca", "2h", "1/3", "2/3", 0.3298], ["Ca", "2i", "2/3", "1/3", 0.1949], ["In", "1c", "1/3", "2/3", 0], ["Al", "2g", 0, 0, 0.2954], ["Al", "3k", 0.8285, 0.1715, 0.5]]}}, "values": {"formation_energy_eV_per_atom": -0.374, "energy_above_hull_meV_per_atom": 11, "cohesive_energy_eV_per_atom": 3.17, "band_gap_eV": 0.0, "states_at_fermi_level_per_eV_per_atom": 0.43, "unenhanced_sommerfeld_coefficient_mJ_per_K2_per_mol_of_atoms": 1.02, "density_g_per_cm3": 2.67, "volume_Å3_per_atom": 25.46, "magnetic_order": "none", "dimensions_of_bonding": 3, "is_polar": false, "nearest_neighbours_Å": {"Al–Al": 2.69, "Ca–Al": 3.05, "Ca–In": 3.23}, "neighbours": {"Ca1": "2 Al at 3.05 Å, 3 In at 3.23 Å and 6 Ca at 3.77 Å", "Ca2": "9 Al (3 at 3.24 and 6 at 3.32 Å), 1 In at 3.39 Å and 4 Ca (3 at 3.53 and 1 at 3.58 Å)", "Ca3": "6 Al (3 at 3.41 and 3 at 3.59 Å), 7 Ca (3 at 3.53, 3 at 3.77 and 1 at 3.90 Å) and 3 In at 3.77 Å", "In": "11 Ca (3 at 3.23, 2 at 3.39 and 6 at 3.77 Å)", "Al1": "3 Al at 2.69 Å and 7 Ca (1 at 3.05, 3 at 3.24 and 3 at 3.41 Å)", "Al2": "6 Al (2 at 2.69, 2 at 2.73 and 2 at 2.86 Å) and 6 Ca (4 at 3.32 and 2 at 3.59 Å) [icosahedron]"}, "lowest_mixture_of_other_formulas": [{"formula": "CaAl2", "space_group": "Fd-3m", "share_of_atoms": 0.682, "formation_energy_eV_per_atom": -0.363, "structure_is_from": "the Materials Project"}, {"formula": "Ca8In3", "space_group": "P-1", "share_of_atoms": 0.25, "formation_energy_eV_per_atom": -0.423, "structure_is_from": "the Materials Project"}, {"formula": "Ca2In", "space_group": "Pnma", "share_of_atoms": 0.068, "formation_energy_eV_per_atom": -0.468, "structure_is_from": "the Materials Project"}], "energy_above_that_mixture_meV_per_atom": 11}, "notes_on_the_results": {"notes": ["The relaxed crystal is itself among the listed phases, one from Alexandria.", "No moments survive from a start with parallel spins."]}, "run_times": {"relaxation_and_ground_state": ["The learned potential PET-MAD, first guess at the structure, which DFT may not use (11 atoms): 14 s on 4 vCPUs (AMD EPYC).", "r²SCAN single point, 4 runs (11 atoms): from 12 s (196 k-points, light settings) to 20 s (196 k-points, spin-polarised, light settings) on 4 vCPUs (AMD EPYC), summing to 59 s.", "r²SCAN relaxation (11 atoms, 196 k-points, 5 steps): 6 s on 16 vCPUs (AMD EPYC).", "r²SCAN single point with band energies (11 atoms, 196 k-points, bands at 90 k-points): 8 s on 16 vCPUs (AMD EPYC).", "Together these used 8.6 vCPU-minutes."]}}